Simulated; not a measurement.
{"formula": "Sr2GaTaO6", "space_group": "I4/m", "property": "effective masses", "method": {"name": "r²SCAN without spin–orbit coupling or phonons, as the bare bands' conductivity masses, averaged over each edge's carriers at 300 K", "program": "The DFT code and BoltzTraP2 26.3.1", "known_error": "In our tests against HSE06 with spin–orbit coupling, r²SCAN's mean masses were 8% off for the electrons of 12 semiconductors and 13% off for the holes of nine, which were mostly too light."}, "notes": ["A carrier's mass is the harmonic mean over directions.", "The distance to the next band is the least at one k-point, among the states within 0.1 eV of the edge.", "Spin–orbit coupling on its heavy atoms can change the masses markedly.", "The remaining notes are on the crystal's structure and ground state.", "In a wide-gap oxide of Ti, V, Nb, Ta, Mo or W, the gap in r²SCAN is typically 0 to 15% below the measured edge of absorption, by our tests.", "With spin–orbit coupling a gap in r²SCAN is usually too narrow, so it needn't be nearer the real one than the gap without."], "values": {"electron_mass_mₑ": 1.6, "electron_masses_by_direction_mₑ": {"in the ab plane": 2.0, "along c": 1.1}, "electron_density_of_states_mass_mₑ": 3.2, "effective_density_of_conduction_states_at_300_K_per_cm3": 1.5e+20, "conduction_bottom_at": "Γ", "distance_to_the_next_conduction_band_eV": 0.0, "hole_mass_mₑ": 1.9, "hole_masses_by_direction_mₑ": {"in the ab plane": 2.7, "along c": 1.1}, "hole_density_of_states_mass_mₑ": 6.5, "effective_density_of_valence_states_at_300_K_per_cm3": 4.1e+20, "valence_top_at": "Γ", "distance_to_the_next_valence_band_eV": 0.0}, "structure": {"cell": {"a": 5.561, "c": 7.927}, "sites": [["Sr", "4d", 0, 0.5, 0.25], ["Ga", "2a", 0, 0, 0], ["Ta", "2b", 0, 0, 0.5], ["O", "4e", 0, 0, 0.2502], ["O", "8h", 0.2222, 0.2777, 0]], "relaxed_in": "r²SCAN", "starting_structure": "a measured one from the Crystallography Open Database"}, "ground_state": {"method": "r²SCAN", "program": "dft", "energy_above_hull_meV_per_atom": 0, "magnetic_order": "none"}, "notes_on_the_results": {"notes": ["Two bands meet at the conduction bottom.", "Two bands meet at the valence top."]}, "run_times": {"this_property": ["r²SCAN single point with band energies, 2 runs (10 atoms, 4×4×4 k-mesh): 4 s (bands at 1 k-point) and 5 s (bands at 67 k-points) on 4 vCPUs (AMD EPYC).", "r²SCAN single point with band energies, 4 runs (10 atoms, 4×4×4 k-mesh): from 5 s to 11 s (both of those: bands at 320 k-points) on 16 vCPUs, summing to 31 s.", "BoltzTraP2, band interpolation and Boltzmann transport (10 atoms, 7 bands, 579 irreducible k-points): 10 s on 4 vCPUs (Intel Xeon).", "Together these used 9.5 vCPU-minutes."]}}